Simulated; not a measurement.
{"material": "amorphous SiO₂/largely crystalline HfO₂ with an oxide layer of 50% Ta and 50% V", "family": "dipole layers between amorphous silica and largely crystalline hafnia", "design": {"dopant": "Ta", "codopant": "V", "share": 50}, "added_cations_1e14_per_cm2": {"Ta": 3.63, "V": 3.63}, "method": "Learned potentials made this structure. NEP89 quenched the two films, and PET-MAD relaxed them, and then, with every mass set to 25 u, melted the middle of the stack at 5000 K, held it at 3200 K for 4.5 ps, cooled it to 1400 K in 9 ps and then to 100 K, and relaxed it. r²SCAN at 500 eV (PAW, Γ point, dipole correction) then relaxed it for up to 12 steps, towards 0.12 eV/Å. Atoms tagged 0 stayed where the potentials put them, and those tagged 2 moved as one body. The undoped stacks' and crystalline oxides' values were calculated beforehand in the DFT code, with the same PAW files. A threshold shift is the vacuum step of a blank, which is the same stack with a layer of HfO₂, less this stack's.", "check_against_measurements": "This method missed its check: for six elements, differences between mean shifts were 0.32 V off, where 0.25 was allowed and predicting no change gives 0.44. That supports a large change's direction, and not its size. The other quantities are unchecked. No measured shift was compared for V.", "limits": "There is no silicon channel, gate metal or fixed charge, and the layer was put at the interface by hand. The potentials have no explicit long-range electrostatics. PET-MAD's energies favour large dipoles more than r²SCAN's do, so it probably exaggerates differences between layers. The slab's free faces can set its gap. The melt's height is fixed by an assumed volume for each oxide, which the added thickness mostly repeats.", "note": "This is one small glass. Its step scatters from glass to glass by 0.6 to 1.2 V, depending on the layer, so only the mean of many is a prediction. A state's shares are as the DFT code divides it among the atoms, and another division would give other shares.", "zero_of_the_shifts": "The blank only adds HfO₂ to HfO₂, which should shift nothing, yet its vacuum step lies 0.26 ± 0.05 V from that of the stack with no layer, for an unknown cause. So the zero of these shifts is unsure by about that much, and those from the blank were mostly more negative than the measured ones.", "threshold_shift_of_all_cells_V": {"mean": -0.324, "standard_error": 0.056, "cells": 124, "mean_from_the_stack_with_no_layer": -0.07}, "r2SCAN": {"vacuum_step_hafnia_less_silica_eV": -1.774, "slab_gap_eV": 2.422, "highest_filled_state_shares": {"O": 0.97, "Si": 0.0, "Hf": 0.01, "Ta": 0.01, "V": 0.01}, "lowest_empty_state_shares": {"O": 0.26, "Si": 0.01, "Hf": 0.0, "Ta": 0.03, "V": 0.7}, "threshold_shift_V": 0.498, "largest_force_left_eV_per_angstrom": 0.118, "dopants": {"Ta": {"effective_coordination_number": 4.69, "oxygen_bond_angstrom": 1.918, "share_of_its_oxygens_on_Si": 0.17, "share_of_its_oxygens_on_Hf": 0.44}, "V": {"effective_coordination_number": 3.45, "oxygen_bond_angstrom": 1.699, "share_of_its_oxygens_on_Si": 0.2, "share_of_its_oxygens_on_Hf": 0.27}}, "Si_O_Si_bridges": 45, "oxygens_on_one_Si": 6, "O_O_bonds": 0}, "structure_from_the_learned_potentials": {"cell_angstrom": [10.5, 10.5, 30.0], "elements": "O O O O O O Si O Si Si Si O O O O O Si Si Si O O O O O O Si Si Si O O O Si O O O O Si O O O O Si O O O O Si Si O O Si Si O O Si O O O O O Si Si Si Si O O O Si O O O Si O O Hf O O Hf Hf Hf O O O Hf O O O O Hf O O O Hf O O Hf O O O O Hf O Hf O O Hf O O O O O O Hf Hf Hf O Hf Hf O O O Hf Hf O Hf O O O Hf O Hf O O O O O O O O Hf Hf O O Hf O Ta O O O O O O O O Ta O O O V Ta O O O Ta O O V V O O V O", "tags": "0100011001001011101011011001110111101000011011110111000011000001101010102222111211211221221221212221112212222111221111111222111212112121212222111111111111111111111111111111", "positions_angstrom": [[2.609, 7.785, 8.305], [7.383, 2.979, 14.657], [5.663, 5.964, 8.522], [4.306, 8.141, 6.356], [8.296, 1.01, 6.193], [6.115, 8.226, 11.766], [9.454, 0.318, 12.404], [8.242, 5.737, 7.517], [5.286, 4.387, 8.455], [0.863, 5.588, 10.75], [10.488, 8.053, 6.47], [6.395, 3.799, 7.446], [4.698, 2.906, 12.118], [2.153, 3.563, 5.736], [5.541, 3.728, 9.887], [1.209, 9.758, 9.551], [5.822, 3.913, 11.468], [8.825, 5.439, 6.03], [1.267, 8.179, 9.122], [3.838, 4.085, 7.793], [4.503, 0.996, 10.3], [5.986, 5.547, 11.714], [0.274, 1.742, 6.026], [8.284, 7.035, 12.317], [5.543, 0.278, 12.553], [6.728, 1.001, 6.523], [0.624, 3.317, 6.271], [1.679, 0.827, 13.739], [7.566, 6.865, 9.885], [9.649, 0.321, 10.806], [6.477, 1.127, 8.151], [5.627, 0.318, 9.307], [0.736, 5.71, 12.336], [6.797, 10.274, 10.311], [7.236, 3.32, 11.974], [6.797, 8.0, 7.54], [0.797, 3.603, 9.421], [1.538, 8.068, 5.952], [9.853, 0.628, 8.221], [2.889, 5.972, 6.281], [6.051, 10.086, 6.099], [10.391, 5.375, 13.65], [10.162, 4.612, 10.12], [4.785, 4.361, 5.376], [2.872, 0.897, 12.565], [0.886, 2.022, 9.814], [4.359, 1.295, 11.95], [0.19, 0.547, 9.598], [9.567, 6.902, 5.732], [1.996, 4.537, 10.111], [6.62, 9.774, 11.843], [6.946, 6.851, 11.4], [9.976, 4.324, 5.701], [4.895, 9.647, 8.421], [7.15, 6.618, 8.334], [6.222, 2.207, 5.539], [1.163, 2.207, 14.361], [1.778, 8.286, 16.561], [7.487, 4.775, 5.267], [0.604, 3.731, 7.825], [3.409, 4.463, 6.259], [5.507, 8.925, 7.102], [6.265, 3.812, 5.826], [8.185, 3.089, 13.259], [2.055, 10.421, 15.1], [0.049, 7.833, 8.122], [0.399, 10.487, 13.068], [2.859, 7.511, 6.721], [1.095, 7.135, 10.336], [9.984, 9.557, 6.121], [8.134, 9.755, 12.635], [9.77, 0.587, 6.614], [8.894, 3.57, 22.719], [1.901, 8.821, 22.726], [7.144, 10.234, 23.204], [3.644, 1.175, 24.733], [0.235, 4.695, 21.012], [3.645, 0.74, 19.396], [1.896, 3.26, 20.659], [5.396, 2.322, 24.307], [9.247, 4.294, 13.364], [3.652, 4.685, 21.123], [3.65, 8.866, 24.684], [0.179, 0.734, 19.424], [5.295, 4.749, 19.21], [1.897, 6.099, 22.916], [7.147, 6.425, 24.728], [10.479, 7.426, 20.493], [7.146, 4.984, 23.202], [1.897, 3.571, 22.721], [8.963, 1.713, 12.988], [5.399, 3.568, 22.72], [3.645, 10.234, 23.207], [8.976, 5.13, 19.35], [8.896, 8.818, 22.722], [7.083, 5.599, 18.935], [0.147, 6.425, 24.73], [5.394, 0.847, 22.918], [7.146, 1.176, 24.728], [7.199, 2.209, 20.88], [0.352, 5.808, 18.986], [0.367, 4.733, 17.282], [8.895, 2.322, 24.304], [3.647, 3.616, 24.678], [1.955, 7.119, 19.028], [1.898, 7.57, 24.308], [1.896, 0.848, 22.918], [0.145, 1.176, 24.731], [3.648, 6.423, 24.729], [7.126, 9.919, 21.071], [9.524, 7.578, 17.733], [3.695, 9.946, 20.992], [0.146, 10.235, 23.206], [3.646, 4.984, 23.202], [8.846, 8.531, 20.65], [5.579, 2.651, 16.585], [5.408, 3.302, 20.645], [3.567, 5.894, 19.424], [7.117, 4.697, 20.997], [5.514, 9.916, 19.09], [4.701, 4.738, 14.986], [5.397, 7.571, 24.304], [1.896, 2.321, 24.306], [0.145, 8.867, 24.682], [5.39, 8.553, 20.617], [3.684, 7.401, 20.883], [3.641, 2.15, 20.888], [8.896, 0.846, 22.916], [1.846, 8.476, 20.545], [5.394, 8.819, 22.719], [7.192, 0.84, 19.401], [7.176, 7.421, 20.136], [5.397, 6.096, 22.914], [9.011, 1.921, 19.159], [7.144, 8.867, 24.678], [0.177, 2.162, 20.925], [7.146, 3.618, 24.68], [4.192, 1.98, 14.512], [0.143, 3.618, 24.677], [0.146, 4.986, 23.203], [8.897, 7.571, 24.307], [8.897, 6.098, 22.916], [0.134, 9.935, 21.032], [8.957, 3.436, 20.608], [6.348, 6.018, 17.003], [8.976, 9.167, 17.081], [2.021, 4.602, 19.186], [5.391, 1.854, 19.141], [2.623, 3.032, 16.505], [0.985, 4.832, 14.697], [1.893, 1.814, 19.055], [9.606, 2.634, 16.206], [7.0, 8.875, 17.087], [9.747, 6.672, 14.389], [0.839, 3.467, 15.954], [7.52, 3.843, 17.854], [3.727, 5.634, 17.262], [9.027, 9.086, 15.195], [4.242, 3.064, 15.664], [7.698, 2.595, 16.533], [7.582, 0.867, 17.26], [4.9, 7.54, 18.702], [8.82, 9.838, 19.087], [5.165, 8.824, 17.354], [0.139, 10.35, 17.263], [1.908, 9.835, 19.056], [4.88, 6.011, 16.157], [8.464, 7.792, 13.967], [4.592, 7.784, 15.877], [3.728, 10.175, 17.283], [1.887, 9.829, 16.743], [7.114, 7.324, 14.624]]}, "structure_after_r2SCAN": {"cell_angstrom": [10.5, 10.5, 30.0], "elements": "O O O O O O Si O Si Si Si O O O O O Si Si Si O O O O O O Si Si Si O O O Si O O O O Si O O O O Si O O O O Si Si O O Si Si O O Si O O O O O Si Si Si Si O O O Si O O O Si O O Hf O O Hf Hf Hf O O O Hf O O O O Hf O O O Hf O O Hf O O O O Hf O Hf O O Hf O O O O O O Hf Hf Hf O Hf Hf O O O Hf Hf O Hf O O O Hf O Hf O O O O O O O O Hf Hf O O Hf O Ta O O O O O O O O Ta O O O V Ta O O O Ta O O V V O O V O", "tags": "0100011001001011101011011001110111101000011011110111000011000001101010102222111211211221221221212221112212222111221111111222111212112121212222111111111111111111111111111111", "positions_angstrom": [[2.609, 7.785, 8.305], [7.668, 2.918, 14.607], [5.663, 5.964, 8.522], [4.306, 8.141, 6.356], [8.296, 1.01, 6.193], [6.3, 8.082, 11.822], [9.612, 0.153, 12.364], [8.242, 5.737, 7.517], [5.286, 4.387, 8.455], [0.974, 5.583, 10.716], [10.488, 8.053, 6.47], [6.395, 3.799, 7.446], [4.878, 2.791, 12.127], [2.153, 3.563, 5.736], [5.589, 3.713, 9.881], [1.261, 9.768, 9.501], [5.992, 3.788, 11.445], [8.825, 5.439, 6.03], [1.272, 8.182, 9.112], [3.838, 4.085, 7.793], [4.657, 0.942, 10.326], [6.21, 5.406, 11.746], [0.274, 1.742, 6.026], [8.526, 6.869, 12.239], [5.758, 0.152, 12.522], [6.728, 1.001, 6.523], [0.624, 3.317, 6.271], [1.894, 0.5, 13.639], [7.633, 6.816, 9.864], [9.739, 0.31, 10.775], [6.477, 1.127, 8.151], [5.711, 0.25, 9.302], [1.004, 5.639, 12.311], [6.886, 10.097, 10.238], [7.412, 3.134, 11.898], [6.797, 8.0, 7.54], [0.855, 3.602, 9.404], [1.538, 8.068, 5.952], [9.853, 0.628, 8.221], [2.889, 5.972, 6.281], [6.051, 10.086, 6.099], [10.667, 5.118, 13.567], [10.248, 4.602, 10.155], [4.785, 4.361, 5.376], [3.072, 0.67, 12.49], [0.958, 2.021, 9.784], [4.558, 1.172, 11.973], [0.248, 0.556, 9.557], [9.567, 6.902, 5.732], [2.08, 4.555, 10.011], [6.799, 9.633, 11.792], [7.121, 6.726, 11.403], [9.976, 4.324, 5.701], [4.895, 9.647, 8.421], [7.15, 6.618, 8.334], [6.222, 2.207, 5.539], [1.427, 1.878, 14.289], [2.17, 7.931, 16.421], [7.487, 4.775, 5.267], [0.604, 3.731, 7.825], [3.409, 4.463, 6.259], [5.507, 8.925, 7.102], [6.265, 3.812, 5.826], [8.401, 2.93, 13.168], [2.346, 10.06, 14.942], [0.049, 7.833, 8.122], [0.569, 10.244, 12.967], [2.859, 7.511, 6.721], [1.103, 7.148, 10.338], [9.984, 9.557, 6.121], [8.308, 9.609, 12.538], [9.77, 0.587, 6.614], [9.336, 3.145, 22.552], [2.343, 8.396, 22.559], [7.587, 9.81, 23.037], [4.087, 0.75, 24.566], [0.674, 4.295, 20.852], [4.078, 0.362, 19.238], [2.336, 2.864, 20.491], [5.838, 1.897, 24.14], [9.538, 4.071, 13.139], [4.082, 4.272, 20.958], [4.092, 8.441, 24.517], [0.612, 0.352, 19.28], [5.734, 4.413, 19.089], [2.34, 5.674, 22.749], [7.589, 6.001, 24.562], [10.907, 7.045, 20.34], [7.588, 4.56, 23.036], [2.339, 3.146, 22.555], [9.141, 1.516, 13.03], [5.842, 3.143, 22.553], [4.088, 9.809, 23.041], [9.409, 4.755, 19.204], [9.338, 8.394, 22.556], [7.526, 5.233, 18.789], [0.59, 6.0, 24.564], [5.837, 0.423, 22.752], [7.589, 0.751, 24.562], [7.632, 1.815, 20.724], [0.79, 5.432, 18.875], [0.745, 4.408, 17.157], [9.338, 1.898, 24.137], [4.09, 3.192, 24.511], [2.388, 6.744, 18.876], [2.341, 7.145, 24.142], [2.339, 0.424, 22.751], [0.588, 0.752, 24.564], [4.09, 5.999, 24.562], [7.559, 9.526, 20.909], [9.906, 7.239, 17.589], [4.114, 9.544, 20.823], [0.589, 9.811, 23.04], [4.089, 4.56, 23.036], [9.274, 8.145, 20.48], [5.918, 2.329, 16.452], [5.84, 2.918, 20.477], [3.998, 5.517, 19.272], [7.56, 4.297, 20.838], [5.927, 9.554, 18.936], [5.04, 4.396, 14.814], [5.839, 7.146, 24.138], [2.339, 1.897, 24.14], [0.588, 8.442, 24.515], [5.814, 8.165, 20.445], [4.122, 7.003, 20.74], [4.072, 1.748, 20.73], [9.338, 0.421, 22.749], [2.284, 8.093, 20.38], [5.837, 8.394, 22.553], [7.618, 0.464, 19.242], [7.601, 7.041, 19.979], [5.839, 5.672, 22.747], [9.452, 1.525, 19.012], [7.586, 8.443, 24.512], [0.617, 1.768, 20.769], [7.589, 3.194, 24.514], [4.489, 1.654, 14.397], [0.586, 3.193, 24.511], [0.588, 4.561, 23.037], [9.339, 7.146, 24.14], [9.34, 5.673, 22.75], [0.573, 9.534, 20.871], [9.378, 3.04, 20.435], [6.801, 5.58, 16.844], [9.364, 8.83, 16.949], [2.456, 4.222, 19.03], [5.813, 1.483, 18.986], [2.966, 2.735, 16.358], [1.271, 4.499, 14.555], [2.324, 1.433, 18.89], [9.907, 2.36, 16.071], [7.407, 8.486, 16.983], [9.962, 6.321, 14.4], [1.162, 3.144, 15.82], [7.881, 3.373, 17.87], [4.183, 5.232, 17.129], [9.324, 8.794, 15.052], [4.572, 2.754, 15.537], [8.011, 2.274, 16.42], [7.966, 0.514, 17.091], [5.298, 7.192, 18.541], [9.239, 9.475, 18.939], [5.564, 8.478, 17.193], [0.541, 10.002, 17.117], [2.33, 9.447, 18.876], [5.318, 5.633, 16.012], [8.729, 7.465, 13.924], [4.987, 7.39, 15.763], [4.118, 9.828, 17.11], [2.278, 9.475, 16.606], [7.37, 6.996, 14.565]]}, "run_times": ["melt and quench of 2 cells with the learned potential PET-MAD, 64 runs (172 atoms): 1,992 to 7,139 s each on 4 vCPUs (AMD EPYC, Intel Xeon).", "r²SCAN relaxation, 128 runs (172 atoms): 123 to 1,000 s each on 16 vCPUs (AMD EPYC, Intel Xeon).", "HSE06 single point, 4 runs (172 atoms): 624 to 1,039 s each on 16 vCPUs (AMD EPYC, Intel Xeon)."]}